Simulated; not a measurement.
{"formula": "C18H30N4O8S2", "space_group": "P-1", "property": "Bader charges", "method": {"name": "r²SCAN+rVV10, with Bader's analysis of the density", "program": "our DFT code", "known_error": "In our tests on over 100 crystals, our DFT code's and VASP's mean charges of an element differed by 0.01 e in the median, and by about 0.3 e at most, in perchlorates, where our DFT code's match a calculation with all the electrons."}, "notes": ["Sites are numbered by element in the order of the structure's list, and are given only where an element's atoms differ by 0.05 e or more.", "A Bader charge is not an oxidation state: in a salt it's usually smaller, and in an alloy it also counts how the atoms share the space.", "Our own script averages the atoms' charges, and gives any maximum of the density on a bond between two like atoms of a non-metal or metalloid to those atoms.", "The remaining notes are on the crystal's structure and ground state.", "In a crystal of molecules, the gap in r²SCAN+rVV10 was typically 35 to 45% narrower than by G₀W₀ in our tests."], "values": {"mean_charges_e": {"C": 0.48, "H": 0.14, "O": -1.26, "N": -1.33, "S": 1.27}, "charges_of_unlike_sites_e": {"C1": 0.57, "C2": -0.18, "C3": 0.35, "C4": 0.07, "C5": 1.41, "C6": 0.39, "C7": 1.96, "C8": 0.02, "C9": -0.22, "H1": 0.07, "H2": 0.63, "H3": 0.1, "H4": 0.09, "H5": 0.06, "H6": 0.01, "H7": 0.06, "H8": 0.01, "H9": 0.06, "H10": 0.1, "H11": 0.16, "H12": 0.04, "H13": 0.03, "H14": 0.54, "H15": 0.11, "O1": -1.2, "O2": -1.25, "O3": -1.34, "O4": -1.25}, "mean_basin_volumes_Å3": {"C": 8.1, "H": 5.9, "O": 17.4, "N": 11.9, "S": 16.6}}, "structure": {"cell": {"a": 5.159, "b": 9.031, "c": 12.44, "alpha": 101.04, "beta": 91.8, "gamma": 103.68}, "sites": [["C", "2i", 0.038, 0.477, 0.4417], ["C", "2i", 0.0552, 0.0584, 0.757], ["C", "2i", 0.0755, 0.4354, 0.6348], ["C", "2i", 0.1089, 0.6777, 0.9136], ["C", "2i", 0.1452, 0.3904, 0.0503], ["C", "2i", 0.1739, 0.6118, 0.8144], ["C", "2i", 0.2371, 0.5878, 0.2221], ["C", "2i", 0.2827, 0.8215, 0.9835], ["C", "2i", 0.3526, 0.0556, 0.4007], ["H", "2i", 0.0055, 0.6894, 0.392], ["H", "2i", 0.05, 0.2795, 0.3479], ["H", "2i", 0.0507, 0.1771, 0.7527], ["H", "2i", 0.1409, 0.0591, 0.8382], ["H", "2i", 0.1698, 0.0108, 0.6929], ["H", "2i", 0.1814, 0.9166, 0.9929], ["H", "2i", 0.198, 0.092, 0.4496], ["H", "2i", 0.258, 0.5093, 0.4425], ["H", "2i", 0.2933, 0.462, 0.6352], ["H", "2i", 0.3606, 0.9367, 0.4032], ["H", "2i", 0.3618, 0.6579, 0.7818], ["H", "2i", 0.3291, 0.8055, 0.0661], ["H", "2i", 0.4701, 0.8572, 0.9467], ["H", "2i", 0.4791, 0.5747, 0.0941], ["H", "2i", 0.4532, 0.8628, 0.5735], ["O", "2i", 0.0621, 0.6854, 0.5939], ["O", "2i", 0.2283, 0.3393, 0.9618], ["O", "2i", 0.2554, 0.2248, 0.2591], ["O", "2i", 0.389, 0.702, 0.2814], ["N", "2i", -0.0096, 0.5163, 0.2526], ["N", "2i", 0.2984, 0.5217, 0.1206], ["S", "2i", 0.2802, 0.0608, 0.26]], "relaxed_in": "r²SCAN+rVV10", "starting_structure": "a measured one from the Crystallography Open Database"}, "ground_state": {"method": "r²SCAN+rVV10", "program": "our DFT code", "energy_above_hull_meV_per_atom": 170, "magnetic_order": "none"}, "run_times": {"this_property": ["Our DFT code, r²SCAN+rVV10 single point with Bader charges (62 atoms, 84 k-points): 65 s on 16 vCPUs (Intel Xeon)."]}}